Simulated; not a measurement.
{"formula": "NiCr2PaO8", "space_group": "I-4m2", "property": "effective masses", "method": {"name": "r²SCAN+U without spin–orbit coupling or phonons, as the bare bands' conductivity masses, averaged over each edge's carriers at 300 K", "program": "The DFT code and BoltzTraP2 26.3.1", "known_error": "We have no test on magnets or on bands as narrow as its electrons', whose masses depend strongly on the functional and the U, and whose real carriers often hop as small polarons."}, "notes": ["A carrier's mass is the harmonic mean over directions.", "The distance to the next band is the least at one k-point, among the states within 0.1 eV of the edge.", "A density-of-states mass is that of one band with both spins which would hold as many carriers.", "The moments are held in their order, which a real crystal may have lost at 300 K. Another order, even of nearly the same energy, can halve or double a heavy mass.", "These masses can depend strongly on the U, and with the same U two codes differed by a quarter in one of our tests. Real carriers in such a crystal may hop as small polarons, which are left out.", "In reality an actinide's 5f bands are much changed by spin–orbit coupling and by correlation, which are left out, so the figures for any edge that is made of them are only a rough guide.", "Coordinates of k are in the reciprocal axes of the conventional cell.", "The remaining notes are on the crystal's structure and ground state.", "Few compounds of Pa have been made, so a missing competing phase is likelier than usual.", "In our tests on oxides, the gap in r²SCAN with a U missed measured ones by 0.5 eV on average, and was about as often too wide as too narrow.", "r²SCAN+U can choose the wrong magnetic order, or give one to a crystal that really has none."], "caution": "Some of these results are doubtful; see the notes after them.", "values": {"electron_mass_mₑ": 4.9, "electron_masses_by_direction_mₑ": {"in the ab plane": 6.5, "along c": 3.3}, "electron_density_of_states_mass_mₑ": 4.0, "effective_density_of_conduction_states_at_300_K_per_cm3": 2e+20, "conduction_bottom_at": "zone-boundary point k = (0.5, 0.5, 0.5)", "distance_to_the_next_conduction_band_of_its_spin_eV": 0.63, "distance_to_the_conduction_bottom_of_the_other_spin_eV": 0.96, "hole_mass_mₑ": 1.7, "hole_masses_by_direction_mₑ": {"in the ab plane": 5.2, "along c": 0.71}, "hole_density_of_states_mass_mₑ": 2.3, "effective_density_of_valence_states_at_300_K_per_cm3": 8.9e+19, "valence_top_at": "zone-boundary point k = (0.5, 0.5, 0.5)", "distance_to_the_next_valence_band_of_its_spin_eV": 0.27, "distance_to_the_valence_top_of_the_other_spin_eV": 2.06}, "structure": {"cell": {"a": 6.833, "c": 6.403}, "sites": [["Ni", "2a", 0, 0, 0], ["Cr", "2b", 0, 0, 0.5], ["Cr", "2c", 0, 0.5, 0.25], ["Pa", "2d", 0, 0.5, 0.75], ["O", "8i", 0.1945, 0, 0.3249], ["O", "8i", 0.3095, 0, 0.9237]], "relaxed_in": "r²SCAN+U (U = 2.4 eV on Ni and 1 eV on Cr)", "starting_structure": "a calculated one from the Alexandria database"}, "ground_state": {"method": "r²SCAN+U", "program": "dft", "energy_above_hull_meV_per_atom": 220, "magnetic_order": "ferrimagnetic"}, "notes_on_the_results": {"notes": ["The gap of these bands, 0.23 eV, is well under HSE06's, 1.89, but HSE06 can overstate the gaps of such compounds, so either may be the nearer.", "The real crystal may be a metal, without these band edges."]}, "run_times": {"this_property": ["r²SCAN+U single point with band energies, 5 runs (12 atoms, 256 k-points, spin-polarised): from 32 s (bands at 40 k-points) to 86 s (bands at 320 k-points) on 16 vCPUs (Intel Xeon), summing to 5.3 min.", "BoltzTraP2, band interpolation and Boltzmann transport (12 atoms, 3 bands, 390 irreducible k-points): 6 s on 4 vCPUs (Intel Xeon).", "Together these used 85 vCPU-minutes."]}}